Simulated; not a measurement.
{"property": "capture of carriers at a defect's level", "host": "monoclinic HfO₂", "formula": "HfO2", "space_group": "P2_1/c", "defect": "Ba on a site of Hf next to Ca on a site of Hf", "symbol": "Ba_Hf–Ca_Hf", "level": "(0/-1)", "series": ["Capture at the levels of Ba_Hf–Ca_Hf in monoclinic HfO₂", "Capture at the (0/-1) level of Ba_Hf in monoclinic HfO₂, alone and with a neighbouring defect", "Capture at the (0/-1) level of Ca_Hf in monoclinic HfO₂, alone and with a neighbouring defect"], "method": "Every value is calculated by DFT, and not measured, in our plane-wave PAW DFT code. Each is under its method's name: the screened hybrid HSE06; DD-r²SCAN, which is r²SCAN with a share of 1/ε∞ = 0.22 of unscreened exact exchange; the middle-range hybrid HISS; or plain r²SCAN, whose gap is too narrow. The cell has 144 sites, on r²SCAN's lattice, with one mean-value k-point and smooth cutoffs centred on 510 eV (HSE06 and HISS) and 540 eV (DD-r²SCAN and r²SCAN). Each charge's start came from a search of many sites, shapes and spins in r²SCAN and HSE06, on an earlier build. HSE06 relaxed those starts. To find two states that a downhill path joins, one charge's structure is then given the other charge and relaxed. Each method relaxed both states at those spins, and followed each along the line through the minima, with closed shells kept unpolarised. Lower electronic states were searched for at both minima's structures, and not at the other points. The points take a looser SCF tolerance than the default, which moved a test's energy by under 0.2 meV. Where the carrier leaves its orbital on the defect, the difference of the two curves is extended as a straight line. Levels have Kumagai and Oba's correction (Phys. Rev. B 89, 195205), and count from that method's own band edges. The ions beyond the cell are added, as a second vibration that a point charge displaces, to the relaxation energies, Huang–Rhys factors, light, barriers and cross-sections. Cross-sections follow Alkauskas, Yan and Van de Walle (Phys. Rev. B 90, 075202), on each method's anharmonic curves. All take HSE06's electron–phonon coupling with the bands within 26 meV of the edge, uncorrected for the cell's charge, and a point charge's Sommerfeld factor at HSE06's harmonic mean mass. That analysis is by our own code. There is no spin–orbit coupling, dispersion term, vibrational entropy or narrowing of the gap by vibrations.", "lab_check": {"result": "This kind missed most of the marks that were set before it was compared with measurements. Only its levels passed. The figures are HSE06's, mostly for Si, Ge and GaN, and no gate oxide or silicon nitride was checked.", "levels": "Passed in HSE06 and DD-r²SCAN, and missed in the other two. 55 of 57 were found, and missed by 0.13 eV on average (10% of the gap), and by up to 0.67. DD-r²SCAN's missed by 0.13, HISS's by 0.18 and r²SCAN's by 0.28. Differences within a host missed by 0.14 eV, which is 90% of their mean size, though those over 0.2 eV had the right sign in 93% of pairs. The only three in oxides (Ga₂O₃ and ZnO) were all about 0.4 eV too shallow (34 to 71% of their depth). HSE06's gaps of GaN and AlN are 8% too narrow, and the other hybrids' 5 to 16% too wide. Oxides' gaps may be further off.", "relaxation_energies": "Missed. 20 were too large by 0.17 eV on average (53% of the measured mean), as an offset and not a factor, and the other hybrids' were larger still. In GaN about 0.07 eV of that comes from how the measured ones are defined. Changes within a host were good to 28%, and those over 0.1 eV had the right sign in 96% of pairs. Ten phonon energies were 37% too low, largely as they leave out the ions beyond the cell.", "light": "Missed. All 16 energies were too low, by 0.45 eV on average (17%; DD-r²SCAN's missed by 12% and HISS's by 11%) and by up to 1.3 in ZnO, though changes over 0.2 eV within a host all had the right sign. Ten widths in GaN were within 11% on average, but their order was unreliable.", "cross_sections": "Missed badly. 30 of 44 got a value. The 16 that release under three times their relaxation energy were off by a median factor of 10, and by up to 10⁵. The other 14 were off by a median factor of about 6,000, and by up to 10¹⁰ or more, nearly all too low, as were all 7 at attractive centres.", "barriers": "Missed. The cross-sections' own had a value for only 11, which missed by 0.02 eV on average, or as much as their size. Of the 16 classical barriers on the curves, 8 were under 0.1 eV, and the rest were 0.12 to 2.3 eV. So a high barrier or a small cross-section here doesn't show that the real capture is slow."}, "known_error": "A random sample, of 69 levels of 25 defects, was repeated in HSE06 in a cell about twice as large, at one k-point. In gaps over 2 eV the levels moved by 0.3% of the gap on average, the relaxation energies by 1.5% of their mean and the barriers by 5% of theirs. In narrower gaps those were 1.3%, 7% and 27%, the last mostly in a few cases. Cross-sections typically moved under twofold, but at worst by over 10⁵ (in Ge). By the later, fuller set of those repeats, about one in nine distances between the minima, and one in seven Huang–Rhys factors, moved by 10% or more. Searching 26 crossings in all coordinates changed their barriers by about 20% of their mean, and lowered 5 by over 0.1 eV. In a small cell, VASP's HSE06 repeated 172 sums of the two relaxation energies to 0.3% of their mean in the wider gaps, and to 0.5% in the narrower. In one more it ended in another electronic state, and was 55% higher. A barrier that rests on an extended curve is rough. Searching 61 defects again, with three times the random moves, found a lower state at 7 of their 183 stable charges (4%).", "definitions": "Q is the mass-weighted distance along the straight line from the higher charge's minimum (x = 0) to the lower's (x = 1). A charge's relaxation energy is its energy at the other's structure above its own minimum. Its phonon energy is from the cell's curvature along Q about that minimum, and its Huang–Rhys factor counts the phonons in its relaxation. A barrier on the curves is the least classical energy at which the two states meet, with the carrier at its band's edge. Tunnelling or a crossing off the line can make a real activation energy far lower, and a repulsive centre's field adds to it. Marcus's is (released − λ)²/4λ, for the mean relaxation energy λ, where the two are within twofold. A capture is inverted if it releases more than the final charge's relaxation energy. Light's energies are vertical ones, between the level and that band's edge. They're given where they lie in the gap and both charges keep the carrier on the defect, and don't show that it glows. A width is at half height, for a Gaussian. It takes one vibration along the line for all those in the cell, and so is narrower than they would give wherever soft and stiff ones both take part. A cross-section is for direct capture by many phonons alone, into one final structure, and is the coefficient over √(3kT/m), with the density-of-states mass. It leaves out capture through excited or hydrogen-like states, other vibrations, Auger capture and light, so a real one can be far larger. The carrier is taken to be in its band, though many oxides trap holes by themselves. A host's atom between the sites, with an empty site beside it, has sometimes just swung aside by about 1 Å, with its bonds whole. A small v is a vacancy.", "notes_with_values_in_HSE06_unless_they_name_another_method": ["In this host HSE06 traps a hole with no defect, about 0.11 eV from its band's edge. So a defect binds one only by as much as its level is deeper than that.", "Some of these results are doubtful; see the notes after them."], "band_gap_eV": {"HSE06": 5.72, "DD-r²SCAN": 6.58, "HISS": 6.58, "r²SCAN": 4.59}, "level_above_valence_band_eV": {"HSE06": 1.93, "DD-r²SCAN": 2.16, "HISS": 2.44, "r²SCAN": 0.95}, "distance_between_the_minima_u½Å": {"HSE06": 3.87, "DD-r²SCAN": 4.1, "HISS": 4.18, "r²SCAN": 3.97}, "longest_move_of_an_atom_Å": {"HSE06": 0.62, "DD-r²SCAN": 0.65, "HISS": 0.61, "r²SCAN": 0.67}, "part_of_each_relaxation_energy_from_ions_beyond_the_cell_eV": 0.28, "states": [{"charge": 0, "net_spin_μB": 0, "structure_in_HSE06": "One O lies between the sites, with 1 O at 1.45 Å, 2 Hf at 2.38 to 2.50 Å, 1 Ca at 2.43 Å and 1 Ba at 2.59 Å. One O lies between the sites, with 1 O at 1.45 Å, 2 Hf at 2.12 to 2.58 Å and 1 Ca at 2.43 Å. One Ba lies 0.44 Å from a 7-fold site of Hf, with 9 O at 2.34 to 3.35 Å. One Ca lies on a 7-fold site of Hf, with 7 O at 2.14 to 2.43 Å. A 3-fold site of O is empty, 3.01 Å from the O, 1.27 Å from the O and 2.11 Å from the Ba. A 3-fold site of O is empty, 1.58 Å from the O, 3.53 Å from the O and 1.61 Å from the Ba. The two empty sites are 2.57 Å apart.", "relaxation_energy_eV": {"HSE06": 2.66, "DD-r²SCAN": 2.85, "HISS": 3.48, "r²SCAN": 1.57}, "phonon_energy_meV": {"HSE06": 73, "DD-r²SCAN": 72, "HISS": 80, "r²SCAN": 63}, "Huang_Rhys_factor": {"HSE06": 36.0, "DD-r²SCAN": 39.0, "HISS": 43.0, "r²SCAN": 24.0}}, {"charge": -1, "net_spin_μB": 1, "structure_in_HSE06": "One O lies between the sites, with 1 O at 1.44 Å, 2 Hf at 2.36 to 2.50 Å, 1 Ca at 2.41 Å and 1 Ba at 2.61 Å. One Ba lies 0.42 Å from a 7-fold site of Hf, with 8 O at 2.34 to 2.97 Å. One Ca lies on a 7-fold site of Hf, with 7 O at 2.15 to 2.41 Å. A 3-fold site of O is empty, 1.56 Å from the O, 1.63 Å from the Ba and 2.33 Å from the Ca.", "relaxation_energy_eV": {"HSE06": 4.02, "DD-r²SCAN": 4.3, "HISS": 4.41, "r²SCAN": 3.72}, "phonon_energy_meV": {"HSE06": 33, "DD-r²SCAN": 32, "HISS": 32, "r²SCAN": 31}, "Huang_Rhys_factor": {"HSE06": 120.0, "DD-r²SCAN": 130.0, "HISS": 130.0, "r²SCAN": 110.0}}], "electron_capture": {"reaction": "Ba_Hf–Ca_Hf(0) + e⁻ → Ba_Hf–Ca_Hf(-1)", "centre": "neutral", "energy_released_eV": {"HSE06": 3.79, "DD-r²SCAN": 4.42, "HISS": 4.14, "r²SCAN": 3.63}, "barrier_rests_on_an_extended_curve_in": "HSE06, DD-r²SCAN, HISS and r²SCAN", "barrier_on_the_curves_eV": {"HSE06": 0.02, "DD-r²SCAN": 0.0, "HISS": 0.03, "r²SCAN": 0.0}, "Marcus's_barrier_eV": {"HSE06": 0.02, "DD-r²SCAN": 0.05, "HISS": 0.0}, "emitted_light_eV": {"DD-r²SCAN": 0.11}, "no_cross_section": "No usable electron–phonon coupling was obtained."}, "hole_capture": {"reaction": "Ba_Hf–Ca_Hf(-1) + h⁺ → Ba_Hf–Ca_Hf(0)", "centre": "attractive", "energy_released_eV": {"HSE06": 1.93, "DD-r²SCAN": 2.16, "HISS": 2.44, "r²SCAN": 0.95}, "barrier_rests_on_an_extended_curve_in": "r²SCAN", "Marcus's_barrier_eV": {"HSE06": 0.15, "DD-r²SCAN": 0.14, "HISS": 0.14}, "absorbed_light_that_frees_the_carrier_eV": {"DD-r²SCAN": 6.47}, "doubts_on_the_cross_section": "The coupling was taken at a minimum beyond the stretch over which the curves follow one orbital, so it may be another orbital's. An attractive centre often captures much faster through its hydrogen-like states.", "direct_multiphonon_cross_section_at_300_K_cm²": {"HSE06": 6.3e-16, "DD-r²SCAN": 1.7e-15, "HISS": 1.7e-16, "r²SCAN": 1.3e-17}, "its_range_among_the_hybrids_in_decades": 1.0, "in_HSE06": {"coupling_eV_per_u½Å": 0.014, "coupling_taken_at": "Ba_Hf–Ca_Hf(0)", "Sommerfeld_factor_at_300_K": 15.0, "coefficient_at_300_K_cm³_per_s": 4.2e-09, "cross_section_cm²": {"150 K": 1.3e-16, "450 K": 1.4e-15}, "its_activation_energy_near_300_K_eV": 0.06}}, "agreement_between_methods": {"the_level_lies": {"in the gap's lower half": "HSE06, DD-r²SCAN, HISS and r²SCAN"}, "the_lower_barrier_on_the_curves_is": {"the electron's": "HSE06, DD-r²SCAN, HISS and r²SCAN"}, "the_electron's_capture_is": {"not inverted": "HSE06, HISS and r²SCAN", "inverted": "DD-r²SCAN"}, "the_hole's_capture_is": {"not inverted": "HSE06, DD-r²SCAN, HISS and r²SCAN"}, "range_of_λ_among_the_hybrids_as_percent_of_its_mean": 17}, "atoms_in_HSE06": {"orbital_that_takes_the_carrier": "By Löwdin's projections at x = 0.5 and one k-point, which can make like atoms differ, it has 48% on O1 (mostly p) and 38% on O4 (mostly p), and 1% on the half of the atoms that is furthest from the defect.", "bonds_and_near_distances_that_change_most_Å_from_0_to_-1": ["O4–O1 1.450 → 2.239", "O1–Ba1 3.219 → 2.621", "Hf3–O1 2.580 → 3.016", "O1–Ca1 2.427 → 2.281", "Hf4–O4 2.178 → 2.067", "Hf3–O4 2.166 → 2.065"], "columns": "atom | place at x = 0, in Å from the defect's middle | move to x = 1, in Å | moments at x = 0 and 1, in μB | Bader charges likewise", "nearest_atoms": ["O1 | -0.73 1.01 1.65 | -0.02 -0.08 -0.61 | 0.00 0.66 | -0.71 -0.93", "O2 | 0.22 -1.78 -0.18 | 0.01 0.01 -0.01 | 0.00 0.00 | -0.74 -0.74", "Ba1 | -0.87 0.19 -1.47 | -0.01 0.01 -0.02 | 0.00 0.04 | 1.56 1.57", "Ca1 | 1.37 0.12 0.81 | -0.01 -0.01 -0.01 | 0.00 0.01 | 1.57 1.57", "O3 | 0.01 -1.58 1.24 | 0.06 -0.09 0.00 | 0.00 0.00 | -0.78 -0.78", "O4 | -0.79 1.80 2.86 | -0.13 0.17 0.15 | 0.00 0.25 | -0.77 -1.22", "Hf1 | -1.82 2.76 1.13 | 0.04 -0.08 0.02 | 0.00 0.00 | 2.72 2.74", "O5 | 2.03 1.61 2.21 | -0.02 -0.01 0.01 | 0.00 0.00 | -1.39 -1.40", "Hf2 | 1.78 -2.30 -1.89 | -0.01 -0.01 0.01 | 0.00 0.00 | 2.75 2.74", "O6 | 2.41 -1.09 2.39 | 0.02 -0.01 0.01 | 0.00 0.00 | -1.41 -1.41", "O7 | 2.36 1.64 -0.58 | 0.01 0.01 0.00 | 0.00 0.00 | -1.42 -1.42", "O8 | 2.84 -1.16 -0.43 | 0.01 -0.01 0.00 | 0.00 0.00 | -1.42 -1.42", "O9 | 0.78 -1.25 -3.45 | 0.00 -0.01 -0.01 | 0.00 0.00 | -1.40 -1.40", "O10 | -0.03 2.25 -2.18 | 0.01 0.01 -0.02 | 0.00 0.00 | -1.36 -1.35", "Hf3 | -2.14 0.34 3.70 | 0.05 0.07 -0.01 | 0.00 0.00 | 2.78 2.77", "Hf4 | 0.94 3.06 3.28 | -0.10 -0.04 0.00 | 0.00 0.01 | 2.76 2.77", "O11 | -1.31 1.17 5.49 | -0.04 -0.07 0.09 | 0.00 0.01 | -1.37 -1.36"]}, "curves_in_HSE06": {"columns": "x | Q in u½Å | the cell's energy in eV above its own minimum, of Ba_Hf–Ca_Hf(0) | of Ba_Hf–Ca_Hf(-1). Brackets mark a point that the curve leaves out, as one charge's electrons are changing their state there or before it, and a dash one that wasn't obtained.", "points": ["-0.41 | -1.58 | 2.660 | –", "-0.32 | -1.25 | 1.449 | –", "-0.23 | -0.88 | 0.635 | –", "-0.15 | -0.57 | 0.233 | (4.062)", "0.00 | 0.00 | 0.000 | (3.740)", "0.17 | 0.65 | 0.202 | 2.495", "0.33 | 1.29 | 0.660 | 1.382", "0.50 | 1.94 | 1.208 | 0.669", "0.67 | 2.58 | 1.719 | 0.258", "0.83 | 3.23 | 2.114 | 0.057", "1.00 | 3.87 | 2.377 | 0.000", "1.25 | 4.86 | (2.619) | 0.111", "1.60 | 6.18 | (3.037) | 0.618", "1.88 | 7.29 | (3.718) | 1.436", "2.15 | 8.34 | – | 2.669"]}, "host_crystal": {"primitive_cell_Å": ["5.1136 0.0000 -0.0068", "0.0000 5.1816 0.0000", "-0.8647 0.0000 5.2237"], "supercell_matrix": [[-1, 2, -1], [1, 2, 1], [2, -1, -1]], "nearest_image_Å": 12.4, "means_over_directions_in_r²SCAN": {"optical_permittivity": 4.55, "static_permittivity": 17.6, "mean_longitudinal_optical_phonon_meV": 83}, "masses_of_one_band_and_valley_in_HSE06": {"electron": {"density_of_states": 1.6, "harmonic_mean": 1.3}, "hole": {"density_of_states": 3.1, "harmonic_mean": 2.7}}}, "notes_on_the_results": {"notes_with_values_in_HSE06_unless_they_name_another_method": ["At the other charge's structure Ba_Hf–Ca_Hf(0) has a lower electronic state than the one whose values are given: by 0.73 eV in HSE06 (net spin 2 μB), 0.97 eV in DD-r²SCAN (net spin 2 μB), 1.13 eV in HISS (net spin 0 μB) and 0.47 eV in r²SCAN (net spin 2 μB).", "Ba_Hf–Ca_Hf(-1) is never the lowest charge (a negative U), by at least 0.34 eV: 0 and -2 are equal at 1.58 eV from the valence band's edge.", "In HSE06, DD-r²SCAN, HISS and r²SCAN the carrier changes its orbital on the defect between the minima. The curves keep to one orbital, so barriers beyond that change are less sure.", "In HSE06, DD-r²SCAN, HISS and r²SCAN an atom moves by over 0.6 Å, so one straight vibration describes the change only roughly.", "In r²SCAN the relaxation energy of Ba_Hf–Ca_Hf(0) is from a calculated point that the curves leave out, where the carrier has partly spread. The extended curve passes above it, at 2.05 eV, since the spreading lowers that point and the extension can overshoot, so the hole's barrier is rough."]}, "run_times": ["HSE06 relaxation and search for lower electronic states in our DFT code, 3 runs (144 atoms): 31 to 43 s each on one H100.", "HSE06 in our DFT code: both charges' relaxations, the points of both curves, and the searches for lower electronic states (144 atoms): 328 s on one H100.", "HSE06 relaxation of the perfect supercell, and band edges in the primitive cell, in our DFT code (144 atoms): 19 s on one H200.", "HSE06 electron–phonon couplings with the band edges in our DFT code (144 atoms): 66 s on one H100.", "DD-r²SCAN in our DFT code: both charges' relaxations, the points of both curves, and the searches for lower electronic states (144 atoms): 362 s on one H100.", "DD-r²SCAN relaxation of the perfect supercell, and band edges in the primitive cell, in our DFT code (144 atoms): 17 s on one H200.", "HISS in our DFT code: both charges' relaxations, the points of both curves, and the searches for lower electronic states (144 atoms): 462 s on one H100.", "HISS relaxation of the perfect supercell, and band edges in the primitive cell, in our DFT code (144 atoms): 49 s on one H200.", "r²SCAN in our DFT code: both charges' relaxations, the points of both curves, and the searches for lower electronic states (144 atoms): 1,628 s on 32 vCPUs (AMD EPYC 9755).", "r²SCAN relaxation of the perfect supercell, and band edges in the primitive cell, in our DFT code (144 atoms): 20 s on 32 vCPUs (AMD EPYC)."]}